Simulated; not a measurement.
{"formula": "In4As3P", "space_group": "Pmm2", "property": "vacancy", "of": {"defect": "As vacancy", "site": ["As", "1c", 0.5, 0, 0.2544], "charge": 0}, "method": {"name": "r²SCAN+rVV10 supercell, relaxed in a fixed cell", "program": "dft", "known_error": "In 25 pure metals the vacancy's energy was 0.3 eV from the measured one on average and up to 1.1 eV off, and five vacancies other than O's in compounds with a gap were 0.2 to 1.1 eV too low; no alloy or metallic compound was checked, and of magnetic compounds only two oxides, whose O vacancies were 0.3 and 0.9 eV too high."}, "notes": ["It is in a supercell of 64 atoms that repeats every 12.1 Å.", "In the compound the chemical potential of As is at most its element's, and wherever it is lower, the vacancy costs less by as much.", "This functional tends to spread electrons that may really be localised, with a distortion and a deep level, and no starting structure was made to localise one.", "Only the neutral defect was calculated, though in a crystal with a gap a charged one may cost less.", "An element's sites are numbered in the order in which the structure lists them."], "caution": "Some of these results are doubtful; see the notes after them.", "structure": {"cell": {"a": 4.264, "b": 8.531, "c": 6.032}, "sites": [["In", "1a", 0, 0, 0], ["In", "1b", 0, 0.5, 0.0151], ["In", "2h", 0.5, 0.2559, 0.4998], ["As", "1c", 0.5, 0, 0.2544], ["As", "2g", 0, 0.2536, 0.7538], ["P", "1d", 0.5, 0.5, 0.2532]], "relaxed_in": "r²SCAN+rVV10", "starting_structure": "a calculated one from the Materials Project"}, "values": {"formation_energy_with_its_atom_put_in_its_element_eV": 2.67, "the_same_with_no_atom_moved_eV": 2.85, "element_as": "grey As (space group R-3m)", "change_of_net_moment_muB": null}, "ground_state": {"method": "r²SCAN+rVV10", "program": "dft", "energy_above_hull_meV_per_atom": 2, "magnetic_order": "none"}, "notes_on_the_results": {"notes": ["Of the sites that DFT relaxed, the cheapest is As1. In the unrelaxed cell, electrons or holes crowd the bands, for which our own rough estimate has taken 0.51 eV off. Without such corrections, relaxing gains 0.35 eV.", "Relaxing moves the nearest atoms: 4 In by between 0.53 Å inwards and 0.12 Å outwards. The only distance that shortens by 0.4 Å or more, to under 3.6 Å, is In–In, from 4.26 to 3.26 Å.", "It has no moment in this cell, where both spins share an odd number of electrons equally, though a lone vacancy would have at least one unpaired. The crystal's gap in r²SCAN+rVV10 is 0.33 eV, and the vacancy leaves 1.0 electrons in the conduction band or near it. Electrons or holes crowd the band of so small a cell, and an estimate of that, 0.43 eV, has been taken off the energy. Even so, the vacancy's energy can lie 0.5 eV from a lone one's.", "A learned potential (PET-OMat) gave DFT its first guesses, and found no other low minimum by pushing the atoms around this vacancy. From the undistorted crystal, DFT reached the same energy. Also relaxed: As2 from its first guess, 0.05 eV higher (its largest move is In's 0.50 Å, its shortest new contact is In–In at 3.29 Å and its highest filled level lies about 0.7 eV above the valence band); As2 from the undistorted crystal, 0.29 eV higher (its largest move is In's 0.47 Å, its shortest new contact is In–In at 3.37 Å and its highest filled level lies about 0.2 eV above the valence band).", "The remaining notes are on the crystal's structure and ground state.", "In r²SCAN+rVV10, a gap as narrow as this crystal's is often half the real one, or less."]}, "run_times": {"this_property": ["The learned potential PET-OMat, relaxations of a supercell with a vacancy (63 atoms, 2 defect positions): 34 s on 16 vCPUs (Intel Xeon).", "r²SCAN+rVV10 relaxation in a fixed cell, 7 runs (8 k-points): from 79 s (64 atoms, 5 steps) to 4.3 min (63 atoms, 15 steps) on 16 vCPUs (AMD EPYC), summing to 17 min.", "r²SCAN+rVV10 single point, 13 runs (63 atoms): from 45 s (8 k-points) to 3.7 min (3×3×3 k-mesh, spin-polarised) on 16 vCPUs (AMD EPYC), summing to 22 min.", "r²SCAN+rVV10 single point, 2 runs (8 atoms): 16 s (64 k-points) and 29 s (216 k-points) on 4 vCPUs (AMD EPYC).", "Together these used 10 vCPU-hours.", "Its runs, timed or not, include those on the perfect crystal, but not any shared ones behind its element's energy."]}}